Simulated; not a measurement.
{"formula": "TmFe2B2", "space_group": "I4/mmm", "property": "optical response and colour of a metal", "method": {"name": "r²SCAN", "program": "our DFT code", "known_error": "In our tests on 21 metals, its reflectance near 633 nm missed the measured one by 4 percentage points in the median, but by 19 to 28 in copper, TiN and AuAl₂, and in an earlier test by 38 in VN."}, "notes": ["The spectrum is that of independent particles, without local fields or spin–orbit coupling. The free electrons' damping isn't calculated, but taken as 0.1 eV. The transitions between bands are smeared by 0.1 eV, and their lifetimes, which would smooth peaks and dips, are left out.", "A reflectance is a flat surface's at normal incidence, and the colour is that of its mirror reflection in daylight. They and ε are means over polarisations. The film is free-standing and has that mean ε, and the sunlight is AM1.5G. The sphere is far smaller than the wavelength, and a value for a range is a mean over photon energy.", "These are the figures of the magnetic order that is given, and can change much with that order. The plasma energy and colour can be far off if the moments are false. The 4f electrons of Tm are held in the core, so every transition from or to them is missing.", "The lowest plasmon is taken as the first energy at which ε₁ rises through zero with an ε₂ under 2, or under 5 if that zero is sharp. The strongest peak of energy loss can lie far higher. Over 8 eV ε₁ often grazes zero, so the plasmon can be many eV wide, and another zero could have counted. Its energy hasn't been tested against measurement.", "The remaining notes are on the crystal's structure and ground state.", "Tm is calculated as trivalent, with its 4f electrons held in the core, so their moment and levels are left out. Its PAW file is pslibrary's, regenerated with an added f projector that was set by agreement with VASP.", "r²SCAN puts the magnetic metals Cr, Fe and Co too low in energy beside many of their compounds, so one that has been made can seem unstable, most of all where that element is among its competing phases.", "r²SCAN can give a metal moments that are too large, or that the real one lacks, and can choose the wrong order."], "structure": {"cell": {"a": 3.455, "c": 9.381}, "sites": [["Tm", "2a", 0, 0, 0], ["Fe", "4d", 0, 0.5, 0.25], ["B", "4e", 0, 0, 0.3898]], "relaxed_in": "r²SCAN", "starting_structure": "a calculated one from the Materials Project"}, "values": {"unscreened_plasma_energy_of_free_electrons_eV": 4.26, "least_unscreened_plasma_energy_over_polarisations_eV": 3.97, "polarisation_of_plasmon_and_onset": "along c", "lowest_plasmon_eV": 19.36, "interband_onset_eV": null, "reflectance_percent": {"450 nm": 50, "550 nm": 55, "633 nm": 53, "650 nm": 52}, "permittivity_at_633_nm": {"ε1": 4.0, "ε2": 22}, "interband_ε2": {"0.5 eV": 30, "0.75 eV": 32, "1 eV": 28, "1.25 eV": 27, "1.5 eV": 24, "2 eV": 22, "3 eV": 14, "5 eV": 7.4}, "colour_CIELAB": {"L*": 78, "a*": -2, "b*": 4, "C*": 4}, "sunlight_absorbed_by_an_opaque_piece_percent": 44, "daylight_through_a_10_nm_film_percent": 21, "width_of_hyperbolic_range_eV": 0.0, "absorption_of_a_small_sphere_in_water_um2_per_um3": {"400 to 700 nm": 14, "700 to 1350 nm": 5.3}, "mean_interband_ε2_from_800_to_2500_nm": 29}, "ground_state": {"method": "r²SCAN", "program": "our DFT code", "energy_above_hull_meV_per_atom": 39, "magnetic_order_without_4f_moments": "ferromagnetic"}, "notes_on_the_results": {"notes": ["The free electrons' plasma energy is 4.26 eV (4.0 across c and 4.8 along c). The plasmon is given for light polarised along c, where the crystal conducts best. That polarisation's ε₁ first rises through zero at 1.83 eV, but with an ε₂ of 16 that is too damped to count as a plasmon. The lowest zero that is sharp, or has little loss, is the plasmon at 19.36 eV.", "Up to 8 eV, the mean ε₂ of the transitions between bands has a local peak of 32 at 0.7 eV. For light polarised along c, the ε₂ of the transitions between bands is already over 1 at 0.3 eV, the lowest energy that is looked at, so no onset is given. A clear window, in which it stays under 1 just above the plasmon, is looked for only where the plasmon lies under 5 eV.", "At 633 nm, depending on the polarisation, it reflects 55% across c and 48% along c, a contrast of 6 points by the unrounded values.", "The absorption of a small sphere of it in water has no strong, clear peak between 0.5 and 5 eV, but rises to 69 μm² per μm³ by 5 eV. The sphere's plasmon needs ε₁ near −3.5 and a small ε₂.", "From 2.21 eV to 4.62 eV, ε₁ is negative for one polarisation and positive for another, and that is the widest of several such stretches. But to count as hyperbolic it has to be larger in size than ε₂ in both, and no such range is 0.05 eV wide. Within that stretch it comes nearest at 3.04 eV, where ε is −3.7 + 15i across c and 3.1 + 13i along c."]}, "run_times": {"this_property": ["Our DFT code, r²SCAN single point with independent-particle optics (5 atoms, 1,568 k-points, 35 empty bands, spin-polarised): 5.8 min on 4 vCPUs (AMD EPYC)."]}}